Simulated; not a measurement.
{"formula": "MgHf4InN2", "space_group": "P-6m2", "property": "electric field gradients and quadrupole couplings", "method": {"name": "r²SCAN", "program": "dft", "known_error": "In our tests on 74 crystals, 83 quadrupole couplings of various elements lay typically 10% from the measured ones, and within 25% four times in five, though small ones can be far off."}, "notes": ["The gradients are for atoms at rest. Vzz is the tensor's principal value of largest size. A coupling is the size of eQVzz/h, for the isotope's tabulated quadrupole moment Q (Stone, IAEA, INDC(NDS)-0833, 2021). A site's number counts its element's sites in the structure's order.", "Spin–orbit coupling is left out, which can move the gradients at and beside Hf and In. In our tests it moved some heavy elements' by next to nothing, and Bi's in Bi₂Se₃ by over half."], "values": {"sites": {"Mg": {"Vzz_1e21_V_per_m2": -2.14, "asymmetry": 0.0, "isotope": "25Mg", "quadrupole_coupling_size_MHz": 10.3, "highest_NQR_line_MHz": 3.08}, "Hf1": {"Vzz_1e21_V_per_m2": 9.24, "asymmetry": 0.0, "isotope": "177Hf", "quadrupole_coupling_size_MHz": 753, "highest_NQR_line_MHz": 161}, "Hf2": {"Vzz_1e21_V_per_m2": 12.4, "asymmetry": 0.0, "isotope": "177Hf", "quadrupole_coupling_size_MHz": 1010, "highest_NQR_line_MHz": 216}, "In": {"Vzz_1e21_V_per_m2": -22.5, "asymmetry": 0.0, "Vzz_axis": "along c", "isotope": "115In", "quadrupole_coupling_size_MHz": 420, "highest_NQR_line_MHz": 69.9}, "N": {"Vzz_1e21_V_per_m2": -0.31, "asymmetry": 0.0, "isotope": "14N", "quadrupole_coupling_size_MHz": 0.154, "highest_NQR_line_MHz": 0.116}}}, "structure": {"cell": {"a": 3.234, "c": 14.999}, "sites": [["Mg", "1a", 0, 0, 0], ["Hf", "2g", 0, 0, 0.3366], ["Hf", "2h", "1/3", "2/3", 0.1713], ["In", "1d", "1/3", "2/3", 0.5], ["N", "2i", "2/3", "1/3", 0.2538]], "relaxed_in": "r²SCAN", "starting_structure": "a calculated one from the Open Quantum Materials Database"}, "ground_state": {"method": "r²SCAN", "program": "dft", "energy_above_hull_meV_per_atom": 53, "magnetic_order": "none"}, "notes_on_the_results": {"notes": ["By Löwdin's projections, In's p orbital along the axis of Vzz holds 1.04 electrons, and the two across it 0.64 each on average. These counts move charge from anions to cations, so they compare only between sites with like neighbours, and to about 0.03 electron. In our tests such counts followed large changes of a gradient, but not always those of about 10%.", "At Mg, Hf1, Hf2 and N, a coarser mesh of k-points may change the gradient by up to a quarter, or by 0.04 × 10²¹ V/m² where it is small."]}, "run_times": {"this_property": ["r²SCAN single point with electric field gradients (8 atoms, 3,750 k-points): 24 s on 16 vCPUs (AMD EPYC).", "r²SCAN single point with electric field gradients (8 atoms, 2,000 k-points): 44 s on 4 vCPUs (AMD EPYC).", "r²SCAN single point (8 atoms, 900 k-points): 38 s on 4 vCPUs (AMD EPYC).", "Together these used 12 vCPU-minutes."]}}